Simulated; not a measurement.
{"formula": "ZnInAsTe", "space_group": "R3m", "property": "point defect", "of": {"defect": "N on Te's site"}, "method": {"name": "r²SCAN+rVV10 supercell at one k-point, searched from several starting structures in PBEsol, corrected for its size, and set against HSE06's band edges", "program": "VASP 6.6.1, with our DFT code for the band edges and the permittivity, and pydefect 0.10.1 for the correction", "known_error": "Twenty-four acceptors' levels were 0.26 eV from measured ones on average, and mostly too deep; formation energies were 0.5 eV off for Schottky and Frenkel pairs, nearly all in halides, and a like calculation of neutral oxygen vacancies was 0.8 eV off."}, "notes": ["Charges from +1 to −1 were calculated, in a supercell of 48 atoms whose images lie 11.4 Å apart. There, at one mean-value k-point, away from Γ, VASP relaxed ten defect structures with PBEsol, and then, with r²SCAN+rVV10, the best at each charge that the defect held. A relaxation stops, often at its first step in the second functional, once it is predicted to gain under 4 meV more in the first or 8 meV in the second, and that gain is counted. One that runs out of steps may have up to 50 meV left. The size correction (after Kumagai and Oba) uses a static permittivity of 12.9.", "N₂ is taken as no richer than at 1000 K and 1 bar, and all else is at 0 K.", "Only the nearest neighbours are listed, so longer bonds may be left out.", "The remaining notes are on the crystal's structure and ground state.", "Without spin–orbit coupling, a narrow gap in r²SCAN+rVV10 of a compound of Sb, Te, Hg or Tl can be too wide as well as too narrow.", "With spin–orbit coupling a gap in r²SCAN+rVV10 is usually too narrow, so it needn't be nearer the real one than the gap without."], "caution": "Some of these results are doubtful; see the notes after them.", "values": {"host_band_gap_eV": 1.01, "stable_charges": [0, -1], "transition_levels": [{"charges": "0/-1", "above_valence_band_eV": 0.04, "below_conduction_band_eV": 0.98, "kind": "shallow acceptor"}], "formation_energy_with_fermi_level_at_valence_band_top_eV": {"0": 2.53, "-1": 2.57}, "formation_energy_with_fermi_level_in_mid_gap_eV": 2.06, "growth_for_these_energies": {"favours_the_defect": "most", "chemical_potentials_from_elements_at_0_K_eV": {"N": -1.03, "Te": -1.07}, "in_equilibrium_with": ["the phases into which the crystal would decompose, in its place", "N₂ gas at 1000 K and 1 bar", "elemental Zn", "solid ZnTe from the Materials Project"]}}, "structure": {"cell": {"a": 4.303, "c": 21.095}, "sites": [["Zn", "3a", 0, 0, 0], ["In", "3a", 0, 0, 0.4875], ["As", "3a", 0, 0, 0.1149], ["Te", "3a", 0, 0, 0.6227]], "relaxed_in": "r²SCAN+rVV10", "starting_structure": "a calculated one, made by putting other elements into a structure from the Materials Project or the Crystallography Open Database and relaxing it with the learned potential PET-OMat"}, "ground_state": {"method": "r²SCAN+rVV10", "program": "our DFT code", "energy_above_hull_meV_per_atom": 10, "magnetic_order": "none"}, "notes_on_the_results": {"notes": ["Aligned by the mean electrostatic potential, HSE06's valence-band top lies 0.20 eV below r²SCAN+rVV10's, and its conduction-band bottom 0.16 eV above r²SCAN+rVV10's, whose gap is 0.66 eV with the supercell's settings. These values leave out spin–orbit coupling, which narrows the ground state's gap by 0.19 eV. Unless it is said below, a deep level stays put while those edges move, so its depth changes by that edge's shift.", "The level (0/−1) is shallow: no deeper state of its hole was found by a search that began in PBEsol, and a hydrogen-like model with a calculated band mass of 0.43 free-electron masses binds it by roughly 0.035 eV.", "At a charge of −1, it has 3 Zn at 2.01 Å and 1 In at 2.23 Å, where Te had 3 Zn at 2.65 Å and 1 In at 2.85 Å.", "These energies put the crystal 10 meV per atom above its competing phases of other formulas, which is within the functional's error, so it is taken as level with them, which narrows the chemical potentials' range or fixes them.", "With the Fermi level at the valence-band top, the formation energy is 3.97 eV at a charge of +1. By these runs that charge is never stable, and in a larger cell the defect may not keep it."]}, "run_times": {"this_property": ["Our DFT code, r²SCAN single point, 2 runs (4 atoms): 5 s (108 k-points) and 6 s (392 k-points) on 4 vCPUs.", "Our DFT code, r²SCAN single point with band energies, 5 runs (4 atoms, 196 k-points): from 7 s (bands at 4 k-points) to 19 s (bands at 150 k-points) on 4 vCPUs, summing to 52 s.", "Our DFT code, HSE06 single point with band energies (4 atoms, 196 k-points, bands at 2 k-points): 53 s on 16 vCPUs (AMD EPYC).", "Our DFT code, r²SCAN DFPT Γ-point phonons, permittivity and Born charges with their ground state (4 atoms, 392 k-points, further k-points of its own for the field's response): 73 s on 16 vCPUs (AMD EPYC).", "pydefect, finite-size charge corrections, 9 runs: 2 s each on 4 vCPUs (AMD EPYC), summing to 18 s.", "Its runs, timed or not, include those on the perfect crystal, and any on an element, but not those behind its hull of competing phases."]}}